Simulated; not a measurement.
{"property": "formation energy and charge levels of a defect in a 2D semiconductor or insulator", "host": "monolayer PtSe₂ (1T)", "formula": "PtSe2", "defect": "O on a site of Se beside a vacancy on a site of Se across the layer", "symbol": "O_Se–v_Se(across)", "series": ["Atoms on a site of Se, beside a vacancy on a site of Se across the layer, in monolayer PtSe₂, with what is put in changing", "Monolayers with O on the site of an anion beside a vacancy on the site of an anion across the layer, with the host changing"], "method": "Plane-wave PAW DFT in our DFT code, on a free-standing monolayer that repeats only in its plane, with no symmetry and no vibrations. r²SCAN+rVV10 made 79 rough relaxations in a cell of 36 sites at one k-point, from different sites, remade bonds, random moves and net spins, and from the lowest neutral shapes among 120 relaxations in a learned potential. The search had no starts from the learned potential PET-MAD. In 3,051 other cases its starts gave a neutral form over 0.1 eV (4% of a typical gap) below the other first starts' in 1.0%, and such a form of another defect in 2.4%. That test covered only neutral states. r²SCAN+rVV10 relaxed the lowest few at each charge in the main cell of 75 sites at Γ, and HSE06, which has no dispersion here, relaxed the lowest few of those, and each charge's shape at the next. r²SCAN+rVV10 also tried HSE06's lowest. rev-vdW-DF2 relaxed only r²SCAN+rVV10's lowest, or failing that HSE06's. Each of these three functionals has its own lattice, which is held. Forces were brought under 0.025 eV/Å. The charges from −2 to +2 were tried. The screened hybrid is a single point on HSE06's structure. It is r²SCAN with a share of exact exchange that follows the sheet's calculated screening, from 6% at short range to 100% at long range. Spin–orbit coupling is only in the values that name it, which are single points with any moment along the normal. Each listed charge's lowest state in the main cell was tested by our DFT code's search for lower electronic states. A charged cell is corrected to a lone defect by our own form of the dielectric-slab correction (after Komsa and others, Phys. Rev. X 4, 031044), with r²SCAN+rVV10's static polarisabilities and the far atoms' potentials.", "lab_check_and_known_error": "This kind missed its lab check for levels, sites and ionisation energies, and passed it for the type of doping. The levels were measured by tunnelling in Mo and W dichalcogenides on substrates, while these sheets are free, and are themselves uncertain by 0.1 to 0.35 eV. With spin–orbit shifts added, HSE06's one-electron levels missed 21 measured depths by 0.30 eV on average (14% of the gap, against a mark of 10%), mostly by being shallower, and ordered 87% of clearly different pairs rightly. Its charge transition levels missed 12 by 0.29 eV (15%), the screened hybrid's by 0.27 (14%), and both ordered only 55% rightly. HSE06 had the measured type of doping in 24 of 26 cases, and the site, shape or spin in 10 of 14, some of them measured on thicker crystals, and two hosts' ionisation energies missed by 3% on average. Before doubtful measurements were set aside those were 25 of 29, 10 of 15 and, for three hosts, 6%. No formation energy was checked against a measurement. In r²SCAN+rVV10, and mostly in Mo and W dichalcogenides, a cell about twice as large moved formation energies and levels by 0.02 eV on average (under 1% of the mean energy or gap), though a shallow carrier's can move by 0.2. In that functional VASP repeated 49 formation energies to 0.02 eV on average (0.7% of their mean size), and 99 levels to under 0.01 eV (0.3% of the gap). In 59 cases from across this kind, a search with three times the starts found an HSE06 state that was over 0.1 eV lower (4% of a typical gap) at 10 of 195 charges, by up to 0.85 eV, though at none in a Mo or W dichalcogenide.", "definitions": "A defect counts as named while its guests stay near their sites and no other atom leaves its own by most of a bond. Other defects of the same atoms, such as swaps, weren't searched in full. Charge transition levels are thermodynamic, between the lowest shapes and spins found at each charge, and include the weakly screened energy of charging a sheet in vacuum. Of the band gaps, only the screened hybrid's and G₀W₀'s have that energy too, so a level just beyond another method's edge (a negative depth) can be inside a free sheet's gap. The screened hybrid's depths can be a few tenths of an eV too large, as its gap is mostly wider than G₀W₀'s and lacks spin–orbit coupling. A substrate or a dielectric would narrow the gap, and make donors and acceptors shallower. A carrier spreads over the cell if its mean weight on the outer half of the atoms is over 60% of that on all. A charge that is only such a carrier isn't counted, and a method that doesn't hold a charge has no value for its levels. A defect that is positive at mid-gap acts as a donor, and one that is negative as an acceptor, while a neutral one may still be a deep trap. There two charges are given where a level lies within 0.1 eV, and a neutral defect's spread carrier counts as given up. The screening length is 2π times the in-plane polarisability. One-electron levels are Kohn–Sham eigenvalues above that method's valence band, aligned by the far atoms with no charge correction. They're among the ten bands on either side of the last filled one, less those that spread over the cell. Without spin or spin–orbit coupling each holds two electrons. HSE06's solid reservoirs have r²SCAN+rVV10's cells, which are scaled to its own minimum unless they hold layers, chains or molecules. In a limit that is rich in one of the host's elements, the monolayer sets the other's, and no further compound is considered. A method in which the monolayer is unstable against its elements has no such limits. Heights count from the bent sheet, and nearest atoms are in Å from the defect's middle, with z along the normal. Moments are Hirshfeld's. A small v is a vacancy.", "notes": ["HSE06 suits metals poorly, so its formation energies that rest on metallic Pt are less sure, though the levels don't rest on that. In HSE06, r²SCAN+rVV10 and rev-vdW-DF2 that metal has a cohesion of about 4.9, 6.1 and 5.9 eV an atom.", "O_Se–v_Se(across)(+2) fits the model of its charge poorly, so its correction is less sure.", "O_Se–v_Se(across)(-1) has opposed moments in HSE06, which favours them, so it may be a broken-symmetry stand-in for the true spin state. Its largest moment is 0.4 μB there, and 0.3 in r²SCAN+rVV10.", "In HSE06 the level to the charge -2 lies well inside the conduction band, and isn't listed."], "host_values": {"lattice_constants_Å": {"HSE06": [3.692], "r²SCAN+rVV10": [3.684], "rev-vdW-DF2": [3.719]}, "bonds_in_HSE06_Å": {"Pt–Se": [2.5]}, "band_gap_eV": {"HSE06": 1.98, "screened hybrid": 2.47, "r²SCAN+rVV10": 1.57, "rev-vdW-DF2": 1.3, "r²SCAN+rVV10 with spin–orbit coupling": 1.4, "G₀W₀ from r²SCAN, on HSE06's structure": 2.35}, "valence_band_from_the_vacuum_eV": {"HSE06": -6.13, "screened hybrid": -6.44, "r²SCAN+rVV10": -5.95, "rev-vdW-DF2": -5.86, "r²SCAN+rVV10 with spin–orbit coupling": -5.75}, "static_screening_length_in_r²SCAN+rVV10_Å": 45.9, "formation_energy_eV_per_formula_unit": {"HSE06": -1.55, "r²SCAN+rVV10": -1.06, "rev-vdW-DF2": -0.88}}, "formation_energy_when_neutral_eV": {"caution": "Some of these results are doubtful; see the notes after them.", "from O₂ gas and solid Se (P3_121)": {"HSE06": 2.9, "r²SCAN+rVV10": 2.4, "rev-vdW-DF2": 2.02}, "on the two limits": "They are lower bounds, since a guest's own compounds with the host's elements may form first, which can raise them by several eV.", "Pt-rich, with O from O₂ gas": {"HSE06": 1.34, "r²SCAN+rVV10": 1.34, "rev-vdW-DF2": 1.14}, "Se-rich, with O from O₂ gas": {"HSE06": 2.9, "r²SCAN+rVV10": 2.4, "rev-vdW-DF2": 2.02}, "notes_on_the_results": {"caution": ["The defect overlaps its images, so this value depends on the cell's size. In r²SCAN+rVV10 it moves by +0.18 eV from Γ to the zone's boundary."]}}, "energy_to_part_it_into_its_two_neutral_defects_eV": {"HSE06": 0.0, "r²SCAN+rVV10": 0.0, "rev-vdW-DF2": 0.01}, "charge_with_the_Fermi_level_at_mid_gap": {"HSE06": "0", "screened hybrid": "0", "r²SCAN+rVV10": "0", "rev-vdW-DF2": "0"}, "charges_stable_within_the_gap": {"HSE06": [1, 0, -1], "screened hybrid": [1, 0, -1]}, "charge_transition_levels": [{"transition": "(+2/+1)", "from_the_vacuum_eV": {"HSE06": -6.55, "screened hybrid": -6.61, "r²SCAN+rVV10": -6.63, "rev-vdW-DF2": -6.58, "r²SCAN+rVV10 with spin–orbit coupling": -6.61}, "above_the_valence_band_eV": {"HSE06": -0.42, "screened hybrid": -0.17, "r²SCAN+rVV10": -0.68, "rev-vdW-DF2": -0.72, "r²SCAN+rVV10 with spin–orbit coupling": -0.86}, "below_the_conduction_band_eV": {"HSE06": 2.4, "screened hybrid": 2.64, "r²SCAN+rVV10": 2.26, "rev-vdW-DF2": 2.02, "r²SCAN+rVV10 with spin–orbit coupling": 2.25}}, {"transition": "(+1/0)", "from_the_vacuum_eV": {"HSE06": -5.71, "screened hybrid": -5.77, "r²SCAN+rVV10": -5.8, "rev-vdW-DF2": -5.8, "r²SCAN+rVV10 with spin–orbit coupling": -5.78}, "above_the_valence_band_eV": {"HSE06": 0.42, "screened hybrid": 0.67, "r²SCAN+rVV10": 0.15, "rev-vdW-DF2": 0.06, "r²SCAN+rVV10 with spin–orbit coupling": -0.03}, "below_the_conduction_band_eV": {"HSE06": 1.55, "screened hybrid": 1.8, "r²SCAN+rVV10": 1.42, "rev-vdW-DF2": 1.24, "r²SCAN+rVV10 with spin–orbit coupling": 1.43}}, {"transition": "(0/-1)", "from_the_vacuum_eV": {"HSE06": -4.63, "screened hybrid": -4.61, "r²SCAN+rVV10": -4.49, "rev-vdW-DF2": -4.48, "r²SCAN+rVV10 with spin–orbit coupling": -4.48}, "above_the_valence_band_eV": {"HSE06": 1.5, "screened hybrid": 1.84, "r²SCAN+rVV10": 1.46, "rev-vdW-DF2": 1.38, "r²SCAN+rVV10 with spin–orbit coupling": 1.27}, "below_the_conduction_band_eV": {"HSE06": 0.48, "screened hybrid": 0.64, "r²SCAN+rVV10": 0.12, "rev-vdW-DF2": -0.08, "r²SCAN+rVV10 with spin–orbit coupling": 0.12}}], "agreement_of_the_methods": "HSE06, r²SCAN+rVV10 and rev-vdW-DF2 agree on the sign of the formation energy from the elements, and span 0.88 eV, or 30% of the largest. HSE06, screened hybrid, r²SCAN+rVV10 and rev-vdW-DF2 agree on its charge at mid-gap. From the vacuum, the 4 functionals' (+2/+1) levels span 0.08 eV, or 4% of HSE06's gap. From the vacuum, the 4 functionals' (+1/0) levels span 0.09 eV, or 5% of HSE06's gap. From the vacuum, the 4 functionals' (0/-1) levels span 0.15 eV, or 8% of HSE06's gap.", "states": [{"charge": 2, "method": "HSE06", "net_spin_μB": 0, "structure": "One O lies 0.71 Å inwards and 0.05 Å sideways from a site of Se, with 3 Pt at 2.08 (×2) and 2.20 Å. A site of Se is empty, and around it Pt–Pt is 3.53 and 3.73 (×2) Å, against 3.69 Å in the perfect sheet. The two sites are 3.36 Å apart.", "Bader_charges_e": ["O -0.93"], "one_electron_levels_in_the_gap_eV": {"HSE06": ["0.77: empty, 59% on Se, 35% on Pt, 6% on O", "1.46: empty, 57% on Se, 42% on Pt", "1.49: empty, 55% on Se, 43% on Pt"], "r²SCAN+rVV10 with spin–orbit coupling": ["0.20 (×2): empty", "0.76 (×2): empty", "0.91 (×2): empty", "1.33 (×2): empty"]}, "charge_correction_eV": 2.84, "nearest_atoms": ["O -0.90 0.52 0.49", "Pt -0.99 -1.46 -0.13", "Pt 0.77 1.59 -0.13", "Pt -2.71 1.56 -0.22", "Pt 2.73 -1.58 0.05", "Se -0.92 2.71 -1.52", "Se -2.81 -0.56 -1.52", "Se 0.81 -2.53 1.26", "Se 2.60 0.57 1.26", "Se -2.72 3.64 1.18", "Se -4.51 0.54 1.18", "Se 0.88 3.65 1.16", "Se -2.73 -2.59 1.15", "Se -0.94 -3.62 -1.28", "Se 2.66 2.63 -1.28", "Se 2.72 -3.66 -1.27", "Se 4.53 -0.53 -1.27"]}, {"charge": 1, "method": "HSE06", "net_spin_μB": 1, "structure": "One O lies 0.60 Å inwards from a site of Se, with 3 Pt at 2.10 (×2) and 2.19 Å. A site of Se is empty, and around it Pt–Pt is 3.42 and 3.65 (×2) Å, against 3.69 Å in the perfect sheet. The two sites are 3.36 Å apart.", "largest_moments_μB": ["Se 0.13", "Se 0.12", "Se 0.12", "Pt 0.11", "Pt 0.09", "Pt 0.09", "O 0.06"], "Bader_charges_e": ["O -0.92"], "one_electron_levels_in_the_gap_eV": {"HSE06": ["0.38: up, filled, 63% on Se, 33% on Pt", "1.39: up, empty, 56% on Se, 43% on Pt", "1.45: up, empty, 53% on Se, 45% on Pt", "0.93: down, empty, 59% on Se, 36% on Pt, 5% on O", "1.72: down, empty, 57% on Se, 43% on Pt", "1.78: down, empty, 55% on Se, 43% on Pt"], "r²SCAN+rVV10 with spin–orbit coupling": ["0.11: filled", "0.34: empty", "0.81: empty", "0.96: empty", "1.00: empty", "1.16: empty"]}, "charge_correction_eV": 0.7, "nearest_atoms": ["O -0.91 0.53 0.62", "Pt -0.92 -1.44 -0.11", "Pt 0.79 1.52 -0.11", "Pt -2.68 1.55 -0.16", "Pt 2.72 -1.57 0.04", "Se -0.91 2.67 -1.49", "Se -2.77 -0.54 -1.49", "Se 0.84 -2.53 1.28", "Se 2.62 0.54 1.28", "Se 2.67 2.59 -1.27", "Se -0.91 -3.60 -1.27", "Se -2.71 3.64 1.22", "Se -4.51 0.52 1.22", "Se 0.87 3.63 1.19", "Se -2.71 -2.57 1.19", "Se 2.72 -3.67 -1.29", "Se 4.54 -0.52 -1.29"]}, {"charge": 0, "method": "HSE06", "net_spin_μB": 0, "structure": "One O lies 0.52 Å inwards from a site of Se, with 3 Pt at 2.10 (×2) and 2.18 Å. A site of Se is empty, and around it Pt–Pt is 3.32 and 3.58 (×2) Å, against 3.69 Å in the perfect sheet. The two sites are 3.37 Å apart.", "Bader_charges_e": ["O -0.91"], "one_electron_levels_in_the_gap_eV": {"HSE06": ["0.59: filled, 62% on Se, 35% on Pt", "1.66: empty, 56% on Se, 43% on Pt", "1.74: empty, 53% on Se, 45% on Pt"], "r²SCAN+rVV10 with spin–orbit coupling": ["0.29 (×2): filled", "1.05 (×2): empty", "1.21 (×2): empty"]}, "nearest_atoms": ["O -0.92 0.53 0.72", "Pt -0.87 -1.41 -0.07", "Pt 0.79 1.46 -0.07", "Pt -2.67 1.54 -0.11", "Pt 2.70 -1.56 0.05", "Se -2.73 -0.53 -1.46", "Se -0.91 2.63 -1.46", "Se 0.86 -2.53 1.31", "Se 2.62 0.52 1.31", "Se 2.67 2.55 -1.25", "Se -0.87 -3.58 -1.25", "Se -2.71 -2.56 1.22", "Se 0.86 3.63 1.22", "Se -2.70 3.65 1.25", "Se -4.51 0.51 1.25", "Se 2.72 -3.67 -1.28", "Se 4.54 -0.52 -1.28"], "next_states_found": [{"higher_by_eV": {"HSE06": 0.34}, "net_spin_μB": 2, "structure": "One O lies 0.60 Å inwards from a site of Se, with 3 Pt at 2.10 (×2) and 2.17 Å. A site of Se is empty, and around it Pt–Pt is 3.40 and 3.69 (×2) Å, against 3.69 Å in the perfect sheet. The two sites are 3.37 Å apart."}]}, {"charge": -1, "method": "HSE06", "net_spin_μB": 1, "structure": "One O lies 0.60 Å inwards from a site of Se, with 3 Pt at 2.10 (×2) and 2.16 Å. A site of Se is empty, and around it Pt–Pt is 3.39, 3.66 and 3.68 Å, against 3.69 Å in the perfect sheet. The two sites are 3.36 Å apart.", "largest_moments_μB": ["Se 0.37", "Pt 0.37", "Se 0.36", "Pt 0.36", "Se -0.33", "Pt -0.31"], "Bader_charges_e": ["O -0.92"], "one_electron_levels_in_the_gap_eV": {"HSE06": ["0.33: up, filled, 66% on Se, 30% on Pt", "0.75: up, filled, 60% on Se, 39% on Pt", "0.54: down, filled, 63% on Se, 34% on Pt", "1.77: down, empty, 53% on Se, 44% on Pt"], "r²SCAN+rVV10 with spin–orbit coupling": ["0.30: filled", "0.45: filled", "0.79: filled", "1.20: empty", "1.27: empty"]}, "charge_correction_eV": 0.75, "nearest_atoms": ["O -0.92 0.54 0.63", "Pt 0.78 1.51 -0.13", "Pt -0.93 -1.43 -0.13", "Pt -2.67 1.54 -0.14", "Pt 2.75 -1.58 0.01", "Se -0.92 2.67 -1.48", "Se -2.79 -0.55 -1.47", "Se 0.85 -2.51 1.23", "Se 2.60 0.52 1.23", "Se -0.92 -3.61 -1.25", "Se 2.68 2.58 -1.26", "Se -4.50 0.50 1.23", "Se -2.69 3.65 1.23", "Se 2.75 -3.69 -1.27", "Se 4.59 -0.54 -1.27", "Se 0.87 3.73 1.26", "Se -2.85 -2.65 1.29"], "next_states_found": [{"higher_by_eV": {"HSE06": 0.16}, "net_spin_μB": 3, "structure": "One O lies 0.66 Å inwards from a site of Se, with 3 Pt at 2.11 (×2) and 2.16 Å. A site of Se is empty, and around it Pt–Pt is 3.46 and 3.71 (×2) Å, against 3.69 Å in the perfect sheet. The two sites are 3.37 Å apart."}]}], "run_times": ["r²SCAN+rVV10 single point in our DFT code (36 atoms): 16 s on 4 vCPUs (AMD EPYC).", "r²SCAN+rVV10 rough relaxations of the search, up to eight in turn, in our DFT code, 19 runs (35 atoms): 45 to 768 s each on 4 vCPUs (AMD EPYC 9755).", "relaxations with a learned potential, and not DFT (35 atoms): 6 s on one shared H100.", "r²SCAN+rVV10 single point in our DFT code, 7 runs (74 to 75 atoms): 33 to 153 s each on 16 vCPUs (AMD EPYC, AMD EPYC 9755, Intel Xeon Platinum 8488C).", "r²SCAN+rVV10 relaxation in our DFT code, 10 runs (74 atoms): 98 to 241 s each on 16 vCPUs (AMD EPYC 9755, Intel Xeon 6975P-C).", "HSE06 single point in our DFT code (75 atoms): 195 s on 16 vCPUs (AMD EPYC).", "HSE06 relaxation in our DFT code, 15 runs (74 atoms): 12 to 39 s each on one H100.", "HSE06 search for a lower electronic state in our DFT code, 6 runs (74 atoms): 35 to 52 s each on one H100.", "r²SCAN+rVV10 search for a lower electronic state in our DFT code, 6 runs (74 atoms): 264 to 1,448 s each on 16 vCPUs (AMD EPYC 9755, Intel Xeon 6975P-C).", "screened hybrid single point in our DFT code (75 atoms): 23 s on one H200.", "screened hybrid single point with a search for a lower electronic state in our DFT code, 5 runs (74 atoms): 42 to 98 s each on one H100.", "rev-vdW-DF2 single point in our DFT code (75 atoms): 33 s on 16 vCPUs (AMD EPYC).", "rev-vdW-DF2 relaxation with a search for a lower electronic state in our DFT code, 5 runs (74 atoms): 98 to 393 s each on 16 vCPUs (AMD EPYC 9755).", "r²SCAN+rVV10 spin–orbit single point in our DFT code (75 atoms): 12 s on one H100.", "r²SCAN+rVV10 spin–orbit single point with a search for a lower electronic state in our DFT code, 5 runs (74 atoms): 18 to 52 s each on one H100."]}